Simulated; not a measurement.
{"material": "amorphous SiO₂/largely crystalline HfO₂ with an oxide layer of 75% Li and 25% Y", "family": "dipole layers between amorphous silica and largely crystalline hafnia", "design": {"dopant": "Y", "codopant": "Li", "share": 75}, "added_cations_1e14_per_cm2": {"Li": 5.44, "Y": 1.81}, "method": "Learned potentials made this structure. NEP89 quenched the two films, and PET-MAD relaxed them, and then, with every mass set to 25 u, melted the middle of the stack at 5000 K, held it at 3200 K for 4.5 ps, cooled it to 1400 K in 9 ps and then to 100 K, and relaxed it. r²SCAN at 500 eV (PAW, Γ point, dipole correction) then relaxed it for up to 12 steps, towards 0.12 eV/Å. Atoms tagged 0 stayed where the potentials put them, and those tagged 2 moved as one body. The undoped stacks' and crystalline oxides' values were calculated beforehand in the DFT code, with the same PAW files. A threshold shift is the vacuum step of a blank, which is the same stack with a layer of HfO₂, less this stack's.", "check_against_measurements": "This method missed its check: for six elements, differences between mean shifts were 0.32 V off, where 0.25 was allowed and predicting no change gives 0.44. That supports a large change's direction, and not its size. The other quantities are unchecked. No measured shift was compared for Li. Measured with Y alone, in other stacks: −0.14 V for 0.1 nm of its oxide, and −0.22 V for 0.7 nm (Zheng et al., IEEE Transactions on Electron Devices, 2022).", "limits": "There is no silicon channel, gate metal or fixed charge, and the layer was put at the interface by hand. The potentials have no explicit long-range electrostatics. PET-MAD's energies favour large dipoles more than r²SCAN's do, so it probably exaggerates differences between layers. The slab's free faces can set its gap. The melt's height is fixed by an assumed volume for each oxide, which the added thickness mostly repeats.", "note": "This is one small glass. Its step scatters from glass to glass by 0.6 to 1.2 V, depending on the layer, so only the mean of many is a prediction. A state's shares are as the DFT code divides it among the atoms, and another division would give other shares.", "zero_of_the_shifts": "The blank only adds HfO₂ to HfO₂, which should shift nothing, yet its vacuum step lies 0.26 ± 0.05 V from that of the stack with no layer, for an unknown cause. So the zero of these shifts is unsure by about that much, and those from the blank were mostly more negative than the measured ones.", "threshold_shift_of_all_cells_V": {"mean": -0.751, "standard_error": 0.082, "cells": 127, "mean_from_the_stack_with_no_layer": -0.49}, "r2SCAN": {"vacuum_step_hafnia_less_silica_eV": -0.313, "slab_gap_eV": 4.411, "highest_filled_state_shares": {"Si": 0.0, "O": 0.95, "Hf": 0.05, "Li": 0.0, "Y": 0.0}, "lowest_empty_state_shares": {"Si": 0.17, "O": 0.6, "Hf": 0.1, "Li": 0.05, "Y": 0.08}, "threshold_shift_V": -1.314, "largest_force_left_eV_per_angstrom": 0.108, "dopants": {"Li": {"effective_coordination_number": 3.18, "oxygen_bond_angstrom": 1.962, "share_of_its_oxygens_on_Si": 0.68, "share_of_its_oxygens_on_Hf": 0.53}, "Y": {"effective_coordination_number": 4.76, "oxygen_bond_angstrom": 2.264, "share_of_its_oxygens_on_Si": 0.67, "share_of_its_oxygens_on_Hf": 0.33}}, "Si_O_Si_bridges": 41, "oxygens_on_one_Si": 14, "O_O_bonds": 0}, "structure_from_the_learned_potentials": {"cell_angstrom": [10.5, 10.5, 28.0], "elements": "Si Si O O Si O O Si O Si Si Si O O O O Si Si O O O O Si O O O O O Si O Si O O O O O Si O Si O Si O O O O O O O O O Si O Si Si Si Si O Si O O O O O Si Si O O O O O O Si O O O O O O Hf O O O O O Hf O O Hf O Hf O O Hf O O O Hf Hf O Hf Hf O O Hf O O O O Hf Hf O Hf Hf Hf O O O O Hf O O O O O O O Hf O Hf Hf O O Hf O O O O Hf Hf Hf O Hf O O Li Li Li Y O O Y O O O Li O Li Li", "tags": "10011110111001011101001010100101101010011100011111101000111000010011101011221221211222222111112112122221121222212121111222111111212221212121112211111111111111", "positions_angstrom": [[8.027, 2.274, 14.316], [10.06, 7.42, 6.317], [2.42, 7.739, 7.456], [3.564, 7.903, 9.728], [3.334, 0.415, 16.152], [0.548, 3.452, 9.426], [6.494, 5.211, 10.495], [6.4, 3.985, 6.864], [6.918, 2.306, 13.111], [1.588, 9.523, 11.994], [0.201, 1.613, 13.071], [7.18, 6.887, 6.011], [9.618, 8.591, 7.369], [3.262, 9.294, 11.966], [2.889, 2.609, 8.38], [1.192, 9.836, 10.427], [9.999, 3.344, 10.678], [7.711, 4.68, 9.608], [6.654, 5.325, 5.921], [10.213, 4.729, 11.538], [2.307, 5.9, 5.66], [6.117, 7.909, 5.28], [3.674, 2.561, 11.14], [0.992, 3.598, 6.854], [4.038, 3.894, 10.091], [8.722, 7.001, 5.451], [0.837, 6.74, 10.14], [6.251, 1.048, 8.427], [8.091, 9.01, 7.734], [4.974, 1.648, 11.437], [3.432, 8.661, 8.306], [2.577, 1.474, 10.492], [3.606, 0.004, 14.652], [0.709, 1.144, 8.301], [8.459, 3.342, 10.197], [4.889, 4.062, 7.433], [10.008, 6.172, 10.658], [2.571, 5.163, 8.134], [4.986, 8.916, 5.905], [5.235, 7.622, 11.789], [1.821, 0.43, 9.399], [1.131, 0.273, 12.915], [0.806, 8.001, 5.413], [0.138, 6.085, 7.078], [6.625, 2.439, 6.282], [6.07, 10.244, 13.118], [7.251, 0.755, 10.971], [9.235, 7.197, 11.695], [9.285, 1.244, 13.901], [8.851, 5.848, 9.56], [4.398, 8.655, 10.928], [2.778, 10.134, 8.298], [9.985, 7.682, 13.076], [1.266, 2.675, 8.189], [3.678, 4.028, 8.5], [6.469, 0.862, 6.803], [3.487, 3.436, 12.469], [6.275, 1.076, 12.247], [0.89, 2.814, 13.817], [7.447, 4.266, 8.063], [7.717, 10.283, 6.746], [4.834, 8.659, 7.512], [3.55, 8.438, 5.219], [6.62, 0.051, 9.683], [1.484, 5.181, 6.908], [7.299, 7.582, 7.496], [10.258, 2.025, 11.551], [7.748, 9.47, 9.228], [7.926, 6.002, 17.087], [5.354, 0.035, 5.878], [5.251, 9.75, 10.112], [2.321, 7.546, 5.841], [9.928, 9.85, 16.488], [4.099, 4.404, 17.148], [3.642, 4.461, 22.73], [6.087, 7.955, 22.778], [7.664, 0.939, 19.11], [6.407, 6.203, 20.966], [7.524, 0.955, 21.246], [2.562, 7.927, 19.119], [3.686, 6.2, 20.77], [6.875, 5.959, 13.217], [10.255, 7.886, 18.349], [8.941, 9.703, 20.769], [7.525, 4.454, 21.252], [8.895, 7.956, 22.727], [3.641, 0.956, 22.721], [2.276, 7.952, 21.248], [6.082, 0.951, 22.771], [9.173, 2.782, 18.712], [2.737, 0.987, 19.134], [7.639, 7.925, 15.408], [6.58, 7.816, 17.344], [6.099, 4.986, 15.621], [8.889, 0.957, 22.722], [5.268, 8.749, 18.512], [7.911, 5.829, 14.818], [10.189, 6.203, 22.355], [10.192, 4.451, 18.425], [2.276, 4.454, 21.252], [4.94, 9.701, 22.349], [6.406, 2.705, 20.964], [1.161, 9.704, 20.968], [6.326, 4.413, 17.576], [4.71, 0.384, 17.096], [6.086, 4.45, 22.781], [9.277, 9.018, 13.573], [8.934, 2.708, 20.77], [4.938, 6.202, 22.357], [2.272, 0.955, 21.25], [3.685, 2.711, 20.771], [9.207, 6.185, 18.679], [7.527, 7.953, 21.251], [3.414, 2.739, 18.318], [1.157, 6.203, 20.96], [7.391, 1.169, 15.415], [5.071, 7.792, 15.843], [7.816, 7.909, 19.064], [6.622, 1.154, 17.417], [8.893, 4.461, 22.727], [3.689, 9.701, 20.765], [1.156, 2.704, 20.96], [10.164, 1.034, 18.49], [5.44, 6.198, 18.151], [2.514, 4.387, 19.141], [7.479, 9.75, 17.185], [8.491, 9.778, 15.198], [2.693, 6.604, 16.827], [10.188, 9.703, 22.357], [3.444, 6.091, 18.588], [0.837, 7.951, 22.777], [0.832, 0.955, 22.779], [4.938, 2.704, 22.356], [7.66, 4.499, 19.197], [0.836, 4.451, 22.778], [7.773, 2.865, 17.233], [3.645, 7.954, 22.72], [9.186, 9.667, 18.476], [10.187, 2.704, 22.354], [4.247, 5.993, 15.681], [8.51, 3.782, 14.605], [3.594, 9.63, 18.675], [6.412, 9.702, 20.958], [8.935, 6.205, 20.769], [10.459, 4.479, 13.581], [1.415, 8.041, 17.295], [0.86, 0.578, 17.081], [4.698, 8.762, 13.894], [2.721, 1.905, 16.493], [1.012, 8.16, 12.653], [5.068, 5.267, 12.206], [2.41, 9.805, 16.958], [3.891, 6.275, 13.812], [5.424, 2.626, 18.276], [7.295, 6.899, 11.558], [9.822, 6.406, 14.088], [2.234, 6.613, 9.273], [2.676, 2.681, 14.042]]}, "structure_after_r2SCAN": {"cell_angstrom": [10.5, 10.5, 28.0], "elements": "Si Si O O Si O O Si O Si Si Si O O O O Si Si O O O O Si O O O O O Si O Si O O O O O Si O Si O Si O O O O O O O O O Si O Si Si Si Si O Si O O O O O Si Si O O O O O O Si O O O O O O Hf O O O O O Hf O O Hf O Hf O O Hf O O O Hf Hf O Hf Hf O O Hf O O O O Hf Hf O Hf Hf Hf O O O O Hf O O O O O O O Hf O Hf Hf O O Hf O O O O Hf Hf Hf O Hf O O Li Li Li Y O O Y O O O Li O Li Li", "tags": "10011110111001011101001010100101101010011100011111101000111000010011101011221221211222222111112112122221121222212121111222111111212221212121112211111111111111", "positions_angstrom": [[8.026, 2.402, 14.278], [10.06, 7.42, 6.317], [2.42, 7.739, 7.456], [3.571, 7.915, 9.733], [3.313, 0.584, 16.094], [0.543, 3.47, 9.41], [6.469, 5.256, 10.471], [6.4, 3.985, 6.864], [6.939, 2.438, 13.047], [1.574, 9.577, 11.993], [0.197, 1.678, 13.055], [7.18, 6.887, 6.011], [9.618, 8.591, 7.369], [3.249, 9.351, 11.953], [2.889, 2.609, 8.38], [1.178, 9.866, 10.425], [10.0, 3.399, 10.668], [7.698, 4.718, 9.605], [6.654, 5.325, 5.921], [10.227, 4.788, 11.515], [2.307, 5.9, 5.66], [6.117, 7.909, 5.28], [3.676, 2.587, 11.15], [0.992, 3.598, 6.854], [4.028, 3.906, 10.088], [8.722, 7.001, 5.451], [0.818, 6.809, 10.101], [6.251, 1.048, 8.427], [8.091, 9.01, 7.734], [4.993, 1.691, 11.42], [3.432, 8.661, 8.306], [2.588, 1.49, 10.492], [3.596, 0.167, 14.59], [0.709, 1.144, 8.301], [8.454, 3.395, 10.212], [4.889, 4.062, 7.433], [10.002, 6.228, 10.643], [2.571, 5.163, 8.134], [4.986, 8.916, 5.905], [5.245, 7.699, 11.809], [1.828, 0.443, 9.4], [1.117, 0.332, 12.906], [0.806, 8.001, 5.413], [0.138, 6.085, 7.078], [6.625, 2.439, 6.282], [6.146, 10.371, 13.16], [7.266, 0.793, 10.955], [9.232, 7.251, 11.686], [9.261, 1.339, 13.863], [8.838, 5.886, 9.554], [4.387, 8.692, 10.93], [2.778, 10.134, 8.298], [9.961, 7.77, 13.067], [1.266, 2.675, 8.189], [3.678, 4.028, 8.5], [6.469, 0.862, 6.803], [3.49, 3.456, 12.481], [6.311, 1.169, 12.229], [0.879, 2.875, 13.81], [7.447, 4.266, 8.063], [7.717, 10.283, 6.746], [4.834, 8.659, 7.512], [3.55, 8.438, 5.219], [6.622, 0.063, 9.688], [1.484, 5.181, 6.908], [7.299, 7.582, 7.496], [10.267, 2.079, 11.532], [7.738, 9.471, 9.226], [7.88, 6.164, 17.048], [5.354, 0.035, 5.878], [5.242, 9.788, 10.118], [2.321, 7.546, 5.841], [9.89, 9.976, 16.419], [4.074, 4.566, 17.132], [3.626, 4.632, 22.694], [6.071, 8.127, 22.741], [7.626, 1.105, 19.068], [6.391, 6.375, 20.929], [7.508, 1.127, 21.209], [2.544, 8.101, 19.072], [3.67, 6.372, 20.733], [6.88, 6.036, 13.181], [10.212, 8.054, 18.316], [8.925, 9.874, 20.732], [7.508, 4.626, 21.215], [8.879, 8.127, 22.69], [3.625, 1.128, 22.684], [2.259, 8.124, 21.211], [6.066, 1.122, 22.734], [9.125, 2.957, 18.669], [2.704, 1.16, 19.086], [7.558, 8.069, 15.344], [6.532, 7.995, 17.312], [6.056, 5.14, 15.591], [8.872, 1.129, 22.686], [5.26, 8.988, 18.461], [7.878, 5.966, 14.811], [10.173, 6.374, 22.318], [10.138, 4.622, 18.376], [2.26, 4.626, 21.215], [4.924, 9.873, 22.313], [6.39, 2.877, 20.927], [1.145, 9.875, 20.931], [6.283, 4.575, 17.556], [4.684, 0.572, 17.027], [6.07, 4.622, 22.745], [9.246, 9.112, 13.533], [8.918, 2.88, 20.733], [4.922, 6.373, 22.321], [2.256, 1.127, 21.214], [3.669, 2.883, 20.735], [9.161, 6.357, 18.646], [7.511, 8.124, 21.215], [3.381, 2.903, 18.274], [1.14, 6.374, 20.924], [7.369, 1.339, 15.382], [5.005, 7.946, 15.817], [7.777, 8.077, 19.019], [6.588, 1.32, 17.38], [8.877, 4.632, 22.691], [3.672, 9.872, 20.729], [1.139, 2.875, 20.924], [10.106, 1.213, 18.399], [5.384, 6.384, 18.106], [2.484, 4.546, 19.103], [7.457, 9.914, 17.12], [8.447, 9.921, 15.138], [2.633, 6.745, 16.786], [10.172, 9.874, 22.32], [3.39, 6.258, 18.553], [0.821, 8.123, 22.741], [0.815, 1.127, 22.742], [4.921, 2.875, 22.32], [7.621, 4.681, 19.16], [0.82, 4.623, 22.741], [7.722, 3.044, 17.196], [3.628, 8.126, 22.683], [9.146, 9.832, 18.423], [10.17, 2.876, 22.318], [4.196, 6.138, 15.66], [8.512, 3.905, 14.571], [3.554, 9.805, 18.636], [6.395, 9.874, 20.921], [8.918, 6.377, 20.732], [10.418, 4.546, 13.626], [1.375, 8.216, 17.21], [0.804, 0.742, 16.984], [4.729, 8.917, 13.893], [2.689, 2.076, 16.414], [1.0, 8.22, 12.661], [5.064, 5.325, 12.236], [2.386, 9.976, 16.897], [3.874, 6.361, 13.78], [5.39, 2.785, 18.253], [7.282, 6.962, 11.535], [9.797, 6.518, 14.102], [2.267, 6.586, 9.331], [2.666, 2.736, 14.089]]}, "run_times": ["melt and quench of 2 cells with the learned potential PET-MAD, 64 runs (158 atoms): 1,985 to 5,179 s each on 4 vCPUs (AMD EPYC, Intel Xeon).", "r²SCAN relaxation, 127 runs (158 atoms): 90 to 595 s each on 16 vCPUs (AMD EPYC, Intel Xeon).", "HSE06 single point, 4 runs (158 atoms): 403 to 1,016 s each on 16 vCPUs (AMD EPYC, Intel Xeon)."]}